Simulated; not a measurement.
{"formula": "KAsP2O8", "space_group": "P-3", "property": "Bader charges", "method": {"name": "r²SCAN, with Bader's analysis of the density", "program": "our DFT code", "known_error": "In our tests on over 100 crystals, our DFT code's and VASP's mean charges of an element differed by 0.01 e in the median, and by about 0.3 e at most, in perchlorates, where our DFT code's match a calculation with all the electrons."}, "notes": ["Sites are numbered by element in the order of the structure's list, and are given only where an element's atoms differ by 0.05 e or more.", "A Bader charge is not an oxidation state: in a salt it's usually smaller, and in an alloy it also counts how the atoms share the space.", "Our own script averages the atoms' charges, and gives any maximum of the density on a bond between two like atoms of a non-metal or metalloid to those atoms.", "The remaining notes are on the crystal's structure and ground state.", "The gap in r²SCAN is typically 20 to 30% too narrow, by our tests."], "structure": {"cell": {"a": 4.624, "c": 8.46}, "sites": [["K", "1a", 0, 0, 0], ["As", "1b", 0, 0, 0.5], ["P", "2d", "1/3", "2/3", 0.3054], ["O", "2d", "1/3", "2/3", 0.1308], ["O", "6g", 0.0402, 0.3335, 0.3725]], "relaxed_in": "r²SCAN", "starting_structure": "a calculated one from the Open Quantum Materials Database"}, "values": {"mean_charges_e": {"K": 0.91, "As": 3.06, "P": 3.88, "O": -1.47}, "charges_of_unlike_sites_e": {"O1": -1.53, "O2": -1.44}, "mean_basin_volumes_Å3": {"K": 21.2, "As": 5.5, "P": 2.8, "O": 15.0}}, "ground_state": {"method": "r²SCAN", "program": "our DFT code", "energy_above_hull_meV_per_atom": 0, "magnetic_order": "none"}, "notes_on_the_results": {"notes": ["The basins leave out 3% of the cell, where the density is under 0.001 electrons per bohr³."]}, "run_times": {"this_property": ["Our DFT code, r²SCAN single point with Bader charges (12 atoms, 288 k-points): 31 s on 4 vCPUs (Intel Xeon)."]}}